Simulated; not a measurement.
{"formula": "Fr2RaU2O7", "space_group": "I4/mmm", "property": "magnetic ground state among collinear orders", "method": {"name": "r²SCAN+U (U = 1 eV on uranium)", "program": "dft", "known_error": "On oxides and halides of Ce and uranium we have tested it on only two measured magnets, which are too few to give its error."}, "notes": ["The moments are spins alone, and a site's is that within a sphere whose radius is about 0.4 of its atom's shortest bond.", "A label such as O2 counts that element's sites, in the structure's order.", "The values with spin–orbit coupling rest on a further run, with no atom moved and the spins started along c. All the others leave it out. A small change in an actinide's spin doesn't show that the coupling matters little.", "Nearly all the compounds of Fr and Ra from which the hull is built are copies of like elements' compounds, so a missing competing phase is likelier than usual.", "The moments on uranium are the spins alone, without the orbital moment, which opposes the spin and is usually as large or larger. The real moments on uranium, and their order, may be quite different, or they may vanish.", "In our tests on UO₂, CeO₂ and CeF₃, the gap in r²SCAN+U was about 1 to 3 eV too narrow (against the measured gaps in Chen and Kaltsoyannis, J. Phys. Chem. C 126, 11426, 2022; Lukens et al., Chemical Science, 2023; and Itoh et al., Journal of Luminescence, 2009).", "With spin–orbit coupling a gap in r²SCAN+U is usually too narrow, so it needn't be nearer the real one than the gap without."], "caution": "Some of these results are doubtful; see the notes after them.", "structure": {"cell": {"a": 4.433, "c": 24.411}, "sites": [["Fr", "4e", 0, 0, 0.1923], ["Ra", "2a", 0, 0, 0], ["U", "4e", 0, 0, 0.4096], ["O", "2b", 0, 0, 0.5], ["O", "4e", 0, 0, 0.3287], ["O", "8g", 0, 0.5, 0.0831]], "relaxed_in": "r²SCAN+U (U = 1 eV on uranium)", "starting_structure": "a guess, made by putting other elements into another crystal's structure, with its cell estimated from like compounds, by learned potentials and a fit to DFT's volumes"}, "values": {"magnetic_order": "antiferromagnetic", "kind_of_order_is_decided_in_this_method": true, "net_moment_μB_per_formula_unit": 0.0, "site_moments_μB": {"U": [0.85, -0.85], "O2": [0.04, -0.04]}, "with_spin_orbit": {"sizes_of_spin_moments_μB": {"U": 0.8}}, "without_it_on_the_same_k_points": {"sizes_of_spin_moments_μB": {"U": 0.85}}, "list_of_orders": [{"order": "the ground state's order (spins opposed in all of the U–U pairs at 4.42 Å, all at 4.43 Å and half at 8.40 Å)", "energy_meV_per_magnetic_atom": -9.0}, {"order": "spins opposed in all of the U–U pairs at 4.42 Å, half at 4.43 Å and half at 8.40 Å", "energy_meV_per_magnetic_atom": -6.3}, {"order": "spins opposed in none of the U–U pairs at 4.42 Å, all at 4.43 Å and half at 8.40 Å", "energy_meV_per_magnetic_atom": -5.2}, {"order": "spins opposed in all of the U–U pairs at 4.42 Å, none at 4.43 Å and none at 8.40 Å", "energy_meV_per_magnetic_atom": -3.8}, {"order": "parallel spins", "energy_meV_per_magnetic_atom": 0}]}, "ground_state": {"method": "r²SCAN+U", "program": "dft", "energy_above_hull_meV_per_atom": 0}, "notes_on_the_results": {"notes": ["By their coarse meshes of k-points, the list's energies can be several meV off.", "Spins are opposed in all of the U–U pairs at 4.42 Å and in all at 4.43 Å. The pairs that O bridges at over 140° are U–O–U at 4.42 Å (180°) and 4.43 Å (171°), all opposed.", "This is the lowest state found from nine collinear starts. The list's distances and energies, per U, are from rougher runs with fewer k-points, on the structure relaxed from parallel spins. With the full k-points, and relaxed only where that promised a gain, this state lies 9.0 meV per U below parallel spins. Relaxing this order promised next to no gain, so its structure is the one to which the parallel start relaxed. The list leaves out further states, from −3.8 up.", "The electrons with a U may settle in several states, and this is the lowest that a search found in this cell."]}}